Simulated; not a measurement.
{"formula": "C3H7MnNO7", "space_group": "P2_12_12_1", "property": "effective masses", "method": {"name": "r²SCAN+U+rVV10 without spin–orbit coupling or phonons, as the bare bands' conductivity masses, averaged over each edge's carriers at 300 K", "program": "The DFT code and BoltzTraP2 26.3.1"}, "notes": ["A carrier's mass is the harmonic mean over directions.", "The distance to the next band is the least at one k-point, among the states within 0.1 eV of the edge.", "The moments are held in their order, which a real crystal may have lost at 300 K. Another order, even of nearly the same energy, can halve or double a heavy mass.", "Values are capped at 50 mₑ. A heavier mass is only rough, and the interpolation's noise can make it far too light.", "These masses can depend strongly on the U, and with the same U two codes differed by a quarter in one of our tests. Real carriers in such a crystal may hop as small polarons, which are left out.", "Coordinates of k are in the reciprocal axes of the conventional cell.", "The remaining notes are on the crystal's structure and ground state.", "In our tests on oxides of divalent Mn or Ni, the gap in r²SCAN with a U was mostly too narrow, by up to 1.8 eV.", "r²SCAN+U+rVV10 can choose the wrong magnetic order, or give one to a crystal that really has none."], "caution": "Some of these results are doubtful; see the notes after them.", "values": {"electron_mass_mₑ": 7.0, "electron_masses_by_direction_mₑ": {"along c": 5.6, "along a": 7.0, "along b": 9.1}, "electron_density_of_states_mass_mₑ": 6.1, "effective_density_of_conduction_states_at_300_K_per_cm3": 3.7e+20, "conduction_bottom_at": "zone-boundary point k = (0, 0.5, 0)", "distance_to_the_next_conduction_band_of_its_spin_eV": 0.0, "hole_mass_mₑ": "over 50", "hole_masses_by_direction_mₑ": {"along a": 35, "along b": "over 50", "along c": "over 50"}, "hole_density_of_states_mass_mₑ": 18, "effective_density_of_valence_states_at_300_K_per_cm3": 1.9e+21, "valence_top_at": "zone-boundary point k = (0, 0.5, 0)", "distance_to_the_next_valence_band_of_its_spin_eV": 0.0}, "structure": {"cell": {"a": 7.762, "b": 7.889, "c": 12.811}, "sites": [["N", "4a", 0.0027, 0.1356, 0.2682], ["H", "4a", 0.02, 0.6454, 0.7068], ["H", "4a", 0.0629, 0.1046, 0.338], ["H", "4a", 0.0858, 0.7321, 0.219], ["H", "4a", 0.0948, 0.174, 0.2132], ["H", "4a", 0.0838, 0.814, 0.0321], ["H", "4a", 0.2005, 0.5343, 0.2894], ["H", "4a", 0.216, 0.665, 0.4847], ["Mn", "4a", 0.0661, 0.9923, 0.588], ["C", "4a", 0.0974, 0.2146, 0.7708], ["C", "4a", 0.191, 0.2993, 0.0461], ["C", "4a", 0.1727, 0.7916, 0.966], ["O", "4a", 0.0425, 0.3595, 0.0438], ["O", "4a", 0.0826, 0.4919, 0.2723], ["O", "4a", 0.1175, 0.3607, 0.8089], ["O", "4a", 0.1351, 0.6797, 0.9008], ["O", "4a", 0.1941, 0.1172, 0.4612], ["O", "4a", 0.2017, 0.1448, 0.7092], ["O", "4a", 0.2433, 0.1975, 0.1156]], "relaxed_in": "r²SCAN+U+rVV10 (U = 1.7 eV on Mn)", "starting_structure": "a measured one from the Crystallography Open Database"}, "ground_state": {"method": "r²SCAN+U+rVV10", "program": "dft", "energy_above_hull_meV_per_atom": 227, "magnetic_order": "antiferromagnetic"}, "notes_on_the_results": {"notes": ["Holes, whose edge lies at the zone-boundary point k = (0, 0.5, 0): 35.3 mₑ along a, 84 along b and 140 along c, with a harmonic mean of 64. Their density-of-states mass, with all bands and valleys, is 18.1 mₑ. At the edge's own wavevector, the next band of its spin lies 0.02 eV lower. Among the states within 0.1 eV of the edge, that vertical distance falls to zero."], "on_the_method": {"known_error": "We have no test on magnets or on bands as narrow as its electrons' and holes', whose masses depend strongly on the functional and the U, and whose real carriers often hop as small polarons."}}, "run_times": {"this_property": ["r²SCAN+U+rVV10 single point with band energies, 5 runs (76 atoms, 75 k-points, spin-polarised): from 1.8 min (bands at 35 k-points) to 17 min (bands at 320 k-points) on 16 vCPUs (Intel Xeon), summing to 36 min.", "BoltzTraP2, band interpolation and Boltzmann transport (76 atoms, 20 bands, 195 irreducible k-points): 6 s on 4 vCPUs (AMD EPYC).", "Together these used 9.5 vCPU-hours."]}}